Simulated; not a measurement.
{"formula": "RbBSe3", "space_group": "P2_1/c", "property": "point defect", "of": {"defect": "B vacancy"}, "method": {"name": "HSE06 supercell at one k-point, with the atoms held where r²SCAN+rVV10 left them after a search in PBEsol, and corrected for its size", "program": "VASP 6.6.1, with our DFT code for the band gap and the permittivities, and pydefect 0.10.1 for the correction", "known_error": "This sort of defect wasn't checked systematically, but donors' levels deeper than 0.1 eV were 0.3 eV from measured ones on average, and anion vacancies' 0.5 eV; it binds localised holes less deeply than our study in r²SCAN, by up to 2 eV in the widest gaps."}, "notes": ["Charges from +3 to −3 were calculated, in a supercell of 60 atoms whose images lie 10.6 Å apart. There, at one mean-value k-point, away from Γ, VASP relaxed 20 defect structures with PBEsol, and then, with r²SCAN+rVV10, the best at each charge that the defect held. A relaxation stops, often at its first step in the second functional, once it is predicted to gain under 4 meV more in the first or 8 meV in the second, and that gain is counted. One that runs out of steps may have up to 50 meV left. The size correction (after Kumagai and Oba) uses a static permittivity of 6.1 to 9.7 by axis.", "VASP then ran HSE06 on six of the defect's structures and on the perfect cell, with the atoms held. Those are the states that were stable in r²SCAN or might become so, and the hybrid hasn't tested any other charge. The valence-band top is the perfect cell's highest level, moved by r²SCAN's step from its k-point to the true top, and the gap of 2.5 eV is HSE06's by our DFT code.", "Only the nearest neighbours are listed, so longer bonds may be left out.", "The remaining notes are on the crystal's structure and ground state.", "The gap in r²SCAN+rVV10 is typically 20 to 30% too narrow, by our tests."], "caution": "Some of these results are doubtful; see the notes after them.", "values": {"host_band_gap_eV": 2.5, "stable_charges": [1, 0, -1, -2, -3], "further_charges_may_be_stable": true, "transition_levels": [{"charges": "+1/0", "above_valence_band_eV": 0.68, "below_conduction_band_eV": 1.82}, {"charges": "0/-1", "above_valence_band_eV": 0.76, "below_conduction_band_eV": 1.74}, {"charges": "-1/-2", "above_valence_band_eV": 2.0, "below_conduction_band_eV": 0.5}, {"charges": "-2/-3", "above_valence_band_eV": 2.14, "below_conduction_band_eV": 0.36}]}, "structure": {"cell": {"a": 7.211, "b": 12.312, "c": 6.169, "beta": 105.11}, "sites": [["Rb", "4e", 0.2437, 0.0764, 0.2948], ["B", "4e", 0.1982, 0.7294, 0.1789], ["Se", "4e", 0.0353, 0.6921, 0.8633], ["Se", "4e", 0.2969, 0.5872, 0.3384], ["Se", "4e", 0.4427, 0.6805, 0.6767]], "relaxed_in": "r²SCAN+rVV10", "starting_structure": "a measured one from the Crystallography Open Database"}, "ground_state": {"method": "r²SCAN+rVV10", "program": "our DFT code", "energy_above_hull_meV_per_atom": 0, "magnetic_order": "none"}, "notes_on_the_results": {"notes": ["As the Fermi level rises through the gap, the defect's charge goes from +1 to 0, then −1, then −2, then −3. (+1/0) lies 0.68 eV above the valence-band top and 1.82 eV below the conduction-band bottom. (0/−1) lies 0.76 eV above the valence-band top and 1.74 eV below the conduction-band bottom. (−1/−2) lies 2.00 eV above the valence-band top and 0.50 eV below the conduction-band bottom. (−2/−3) lies 2.14 eV above the valence-band top and 0.36 eV below the conduction-band bottom.", "Counting from the valence-band top, the study from r²SCAN+rVV10's energies, in the same gap, has (+1/0) unsettled at 0.18 eV; (0/−1) at 0.96 eV; (−1/−2) at 1.84 eV; (−2/−3) at 2.12 eV. That study's energy at a charge of 0 isn't plain r²SCAN's, whose self-interaction tends to spread a carrier. The trapped hole's energy is taken from its orbital, as calculated in the same structure without that carrier.", "At a charge of +1, its 4 nearest Se (at first 2.04 to 2.09 Å away) move about 0.05 Å inwards, and 4 atoms have between them formed 2 Se–Se bonds of 2.47 Å. At a charge of 0, with one unpaired electron and 87% of the atoms' spin on two Se, one Se atom nearby moves 1.3 Å, and then has 2 Se at 2.38 Å, while one other Se atom moves 0.7 Å towards the site, and 4 atoms have between them formed 3 Se–Se bonds of 2.38 to 2.66 Å. At a charge of −1, one Se atom nearby moves 1.3 Å, and then has 2 Se at 2.41 Å, and 4 atoms have between them formed 3 Se–Se bonds of 2.41 to 2.67 Å. At a charge of −2, with one unpaired electron and 73% of the atoms' spin on two Se, one Se atom nearby moves 1.0 Å away from the site, and then has 1 Se at 2.36 Å, while one other Se atom moves 0.6 Å towards the site, and two Se have formed a bond of 2.81 Å. At a charge of −3, its 4 nearest Se (at first 2.04 to 2.09 Å away) move by 0.3 to 0.7 Å outwards.", "With self-interaction taken out, the study in r²SCAN traps a hole 0.96 eV from the valence-band top, at a charge of 0. Methods can differ by half an eV or more on such a carrier, even on one structure.", "The study in r²SCAN has these doubts, which the hybrid hasn't tested. Two or more of the vacancy's holes can bond the anions around it in many ways, and the search began from few of those. In our tests on cations' vacancies a wider one lowered some states by over 1 eV, and changed the stable charges of 25 of 38, mostly by adding a positive one low in the gap. So at the charges that hold that many holes the energy may be too high, and a stable charge or a level may be missing or wrong.", "The charges 0 and −2 are stable by 0.07 eV at most, which is within this method's error, so they may not all be stable. In the study in r²SCAN, the last electron at a charge of −2 and −3 is bound hardly more deeply, if at all, than one that traps itself in the perfect crystal, which gains 0.83 eV with its self-interaction avoided. So it may belong or pass to the host, and those charges may not be stable. HSE06 often makes so wide a gap too narrow, by a few tenths of an eV or, in the widest, by over 2 eV, so levels may lie further from one edge or both than is given, and one just inside the true gap may be missed."]}, "run_times": {"this_property": ["Our DFT code, r²SCAN single point (20 atoms, 18 k-points): 28 s on 4 vCPUs (AMD EPYC).", "Our DFT code, r²SCAN single point (20 atoms, 90 k-points): 13 s on 16 vCPUs (AMD EPYC).", "Our DFT code, r²SCAN single point with band energies, 3 runs (20 atoms, 18 k-points): from 12 s (bands at 24 k-points) to 17 s (bands at 60 k-points) on 16 vCPUs (AMD EPYC), summing to 42 s.", "Our DFT code, r²SCAN single point with band energies (20 atoms, 18 k-points, bands at 12 k-points): 42 s on 4 vCPUs (AMD EPYC).", "Our DFT code, HSE06 single point with band energies (20 atoms, 18 k-points, bands at 4 k-points): 1.8 min on 32 vCPUs (AMD EPYC).", "Our DFT code, r²SCAN single point with band energies (20 atoms, 40 k-points, bands at 4 k-points): 18 s on 4 vCPUs (AMD EPYC).", "Our DFT code, r²SCAN DFPT Γ-point phonons, permittivity and Born charges with their ground state (20 atoms, 40 k-points, further k-points of its own for the field's response): 3.2 min on 16 vCPUs (Intel Xeon).", "pydefect, finite-size charge corrections, 44 runs: 2 to 5 s each on 4 vCPUs, summing to 1.9 min.", "Its runs, timed or not, include those on the perfect crystal, and the semilocal search for the defect's structures."]}}